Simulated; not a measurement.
{"formula": "Pb2B2S5", "space_group": "P4_12_12", "property": "orbital make-up of the electronic states", "method": {"name": "r²SCAN, with Löwdin's projections of the states", "program": "our DFT code", "known_error": "In our tests on 61 crystals, our DFT code and VASP agreed within 0.05 eV on a centre and 1 point on a share nine times in ten, but another choice of orbitals often changes a share by 10 to 60% of itself, and typically moves a centre by 0.1 eV, or by 0.3 for an early metal's d and 0.7 for a metal's p."}, "notes": ["Our DFT code projects the states on free atoms' orbitals, made orthogonal by Löwdin's method, and our own script averages over energy, so counts and shares are approximate.", "A shell's centre is the mean energy of the middle 80% of its filled states, over all its element's atoms, and its marks are the means around their 10% and 90% points. Its count includes its share of the bonds, so a formally empty shell has one too.", "Energies are from the valence-band top, and states are counted down to −17 eV. A shell may have gaps between its marks, so its centre is a mean and needn't be a level. Weight in a distant band can pull a mark far out, and the centre too.", "The shares of the highest filled and the lowest empty state are means over any states that are degenerate with them. Those within 0.3 eV can differ, since a flatter band nearby can outweigh that state.", "The rest of the states lies in shells that aren't named, such as most elements' outer s, or in no orbital, as between the atoms.", "These states are calculated without spin–orbit coupling, which would split Pb 6p.", "The remaining notes are on the crystal's structure and ground state.", "Without spin–orbit coupling, the gap in r²SCAN of a compound of Pb, Bi or Po can be far wider than the real one, as it is in PbTe and Bi₂Te₃.", "With spin–orbit coupling a gap in r²SCAN is usually too narrow, so it needn't be nearer the real one than the gap without."], "caution": "The crystal's structure or ground state is in some doubt; see the notes after the results.", "values": {"filled_shells": {"Pb 6s": {"electrons_per_atom": 1.9, "centre_eV": -7.15, "lower_mark_eV": -8.9, "upper_mark_eV": -2.0}, "Pb 6p": {"electrons_per_atom": 1.5, "centre_eV": null, "lower_mark_eV": null, "upper_mark_eV": -1.1}, "B 2p": {"electrons_per_atom": 2.3, "centre_eV": null, "lower_mark_eV": null, "upper_mark_eV": -2.3}, "S 3p": {"electrons_per_atom": 4.4, "centre_eV": -2.84, "lower_mark_eV": -6.7, "upper_mark_eV": -0.7}}, "shares_within_0.3_eV_of_the_valence_band_top_percent": {"S 3p": 88, "Pb 6s": 6, "Pb 6p": 3, "B 2p": 1, "the rest": 2}, "shares_within_0.3_eV_of_the_conduction_band_bottom_percent": {"Pb 6p": 69, "S 3p": 12, "B 2p": 3, "the rest": 15}, "shares_of_the_highest_filled_state_percent": {"S 3p": 86, "Pb 6s": 8, "Pb 6p": 4, "the rest": 2}, "shares_of_the_lowest_empty_state_percent": {"Pb 6p": 70, "S 3p": 11, "B 2p": 3, "Pb 6s": 1, "the rest": 15}}, "structure": {"cell": {"a": 9.702, "c": 15.662}, "sites": [["Pb", "8b", 0.0491, 0.3537, 0.0876], ["Pb", "8b", 0.0575, 0.7663, 0.07], ["B", "8b", 0.068, 0.0942, 0.8157], ["B", "8b", 0.0741, 0.7718, 0.8192], ["S", "4a", 0.4016, 0.4016, 0], ["S", "4a", 0.7356, 0.7356, 0], ["S", "8b", 0.066, 0.934, 0.6098], ["S", "8b", 0.0717, 0.2515, 0.8885], ["S", "8b", 0.0737, 0.6157, 0.8955], ["S", "8b", 0.0947, 0.235, 0.2517]], "relaxed_in": "r²SCAN", "starting_structure": "a calculated one from the Materials Project"}, "ground_state": {"method": "r²SCAN", "program": "our DFT code", "energy_above_hull_meV_per_atom": 0, "magnetic_order": "none"}, "notes_on_the_results": {"notes": ["Part of Pb 6p lies far down, among the s bands, which pull its lower mark down to −11.9 eV, and can pull its centre too, which comes out at −3.57 eV, so neither is given as a value.", "Part of B 2p lies far down, among the s bands, which pull its lower mark down to −13.3 eV, and can pull its centre too, which comes out at −6.83 eV, so neither is given as a value.", "The remaining notes are on the crystal's structure and ground state.", "The ground state's band edges weren't searched for again with spin–orbit coupling, so its gap with that may be too wide."]}, "run_times": {"this_property": ["Our DFT code, r²SCAN single point with density of states (72 atoms, 3×3×3 k-mesh, 144-point k-mesh for the density of states): 4.8 min on 16 vCPUs (AMD EPYC)."]}}